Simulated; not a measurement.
{"formula": "RbHoSe4", "space_group": "P4/nbm", "property": "effective masses", "method": {"name": "r²SCAN+rVV10 without spin–orbit coupling or phonons, as the bare bands' conductivity masses, averaged over each edge's carriers at 300 K", "program": "Our DFT code and BoltzTraP2 26.3.1"}, "notes": ["A carrier's mass is the harmonic mean over directions.", "The distance to the next band is the least at one k-point, among the states within 0.1 eV of the edge.", "Real 4f levels, which are left out, can lie within the gap, and then take the place of a band edge.", "Values are capped at 50 mₑ. A heavier mass is only rough, and the interpolation's noise can make it far too light.", "Coordinates of k are in the reciprocal axes of the conventional cell.", "The remaining notes are on the crystal's structure and ground state.", "Ho is calculated as trivalent, with its 4f electrons held in the core, so their moment and levels are left out. Its PAW file is pslibrary's, regenerated with an added f projector that was set by agreement with VASP."], "caution": "Some of these results are doubtful; see the notes after them.", "values": {"electron_mass_mₑ": 0.5, "electron_masses_by_direction_mₑ": {"in the ab plane": 0.35, "along c": 3.5}, "electron_density_of_states_mass_mₑ": 2.1, "effective_density_of_conduction_states_at_300_K_per_cm3": 7.6e+19, "conduction_bottom_at": "near k = (0.28, 0.28, 0.01)", "distance_to_the_next_conduction_band_eV": 0.31, "hole_mass_mₑ": 0.45, "hole_masses_by_direction_mₑ": {"in the ab plane": 0.3, "along c": "over 50"}, "hole_density_of_states_mass_mₑ": 1.1, "effective_density_of_valence_states_at_300_K_per_cm3": 2.8e+19, "valence_top_at": "Γ", "distance_to_the_next_valence_band_eV": 0.76}, "structure": {"origin_choice": 2, "cell": {"a": 6.227, "c": 8.477}, "sites": [["Rb", "2a", 0.25, 0.25, 0], ["Ho", "2b", 0.25, 0.25, 0.5], ["Se", "8m", 0.1136, 0.8864, 0.3005]], "relaxed_in": "r²SCAN+rVV10", "starting_structure": "a calculated one, made by putting other elements into a structure from the Materials Project or the Crystallography Open Database and relaxing it with the learned potential PET-OMat"}, "ground_state": {"method": "r²SCAN+rVV10", "program": "our DFT code", "energy_above_hull_meV_per_atom": 0, "magnetic_order_without_4f_moments": "none"}, "notes_on_the_results": {"notes": ["Holes, whose edge lies at Γ: 0.30 mₑ in the ab plane and 70 along c, with a harmonic mean of 0.45. Their density-of-states mass, with all bands and valleys, is 1.07 mₑ. At the edge's own wavevector, the next band lies 0.85 eV lower. Among the states within 0.1 eV of the edge, that vertical distance falls to about 0.76 eV.", "The gap of these bands, 0.72 eV, is well under HSE06's, 1.21, so their edges may be other states than the real ones, or have other shapes.", "The remaining notes are on the crystal's structure and ground state.", "At its size, the gap in r²SCAN+rVV10 is typically 20 to 40% too narrow, by our tests, and can be under half the real one."], "on_the_method": {"known_error": "These bands' gap is far from HSE06's, which our tests don't cover, and a light band's mass can then be off by a factor of two or more."}}, "run_times": {"this_property": ["Our DFT code, r²SCAN+rVV10 single point with band energies, 2 runs (12 atoms, 64 k-points): 10 s (bands at 1 k-point) and 32 s (bands at 24 k-points) on 4 vCPUs (Intel Xeon).", "Our DFT code, r²SCAN+rVV10 single point with band energies, 5 runs (12 atoms, 64 k-points): from 19 s (bands at 145 k-points) to 53 s (bands at 320 k-points) on 16 vCPUs (Intel Xeon), summing to 2.4 min.", "BoltzTraP2, band interpolation and Boltzmann transport (12 atoms, 5 bands, 619 irreducible k-points): 12 s on 4 vCPUs (AMD EPYC).", "Together these used 42 vCPU-minutes."]}}